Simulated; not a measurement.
{"series": "Loss of thf from Hf(thf)Z4 as a neutral molecule, in the gas", "what_changes": "the ligand Z, which stays", "about": "These values are gathered from the members' own records, and the series may have further members that aren't given here. A pair of members is compared in the methods that have both. The methods disagree on it if two put it in opposite orders, each by more than any stated margin, and it's otherwise too close to tell if one is within that margin. Signs are counted likewise. A percentage is null where the mean size is within the margin. Agreement between methods doesn't show that they're right.", "quantities": [{"quantity": "the reaction's enthalpy at 298 K, in kJ/mol", "methods_and_checks": ["Single points, in Gaussian bases, on PBE0-D3(BJ) structures, with shared vibrational and spin–orbit terms. CCSD(T) is in a triple-zeta basis, with MP2's correction to quadruple zeta. A member may never have been made. The check that follows covers only the members that are marked as within it. On 25 measured binding enthalpies of neutral ligands (mostly CO on transition metals, and amines and ethers on group 13), ωB97M-V is off by a mean of 13 kJ/mol (12%), and misses the marks that were set beforehand."], "members": [{"member": "HfF4(thf) (Z = F)", "ωB97M-V": 99.9, "PBE0-D3(BJ)": 89.5, "r²SCAN-D4": 95.4, "ωB97M(2)": 101.9, "CCSD(T)": 102.2}, {"member": "HfCl4(thf) (Z = Cl)", "ωB97M-V": 93.6, "PBE0-D3(BJ)": 83.2, "r²SCAN-D4": 84.8, "ωB97M(2)": 95.6, "CCSD(T)": 94.8}, {"member": "Hf(NMe2)4(thf) (Z = NMe2, dimethylamido)", "ωB97M-V": 56.7, "PBE0-D3(BJ)": 44.7, "r²SCAN-D4": 47.2, "ωB97M(2)": 55.0}, {"member": "Hf(OMe)4(thf) (Z = OMe, methoxo)", "ωB97M-V": 56.7, "PBE0-D3(BJ)": 45.7, "r²SCAN-D4": 52.7, "ωB97M(2)": 56.6, "CCSD(T)": 56.5}], "agreement": {"margin": 4.0, "all methods": {"on_each_member's_sign": {"agree": 4, "disagree": 0}, "on_each_pair's_order": {"agree": 5, "disagree": 0, "too_close_to_tell": 1}}, "PBE0-D3(BJ) against ωB97M-V": {"on_each_member's_sign": {"agree": 4, "disagree": 0}, "on_each_pair's_order": {"agree": 5, "disagree": 0, "too_close_to_tell": 1}, "mean_difference": -10.9, "mean_absolute_difference_as_percent_of_the_mean_size": 14.3, "mean_absolute_difference_in_changes_between_members_as_percent_of_their_mean_size": 3.2}, "r²SCAN-D4 against ωB97M-V": {"on_each_member's_sign": {"agree": 4, "disagree": 0}, "on_each_pair's_order": {"agree": 5, "disagree": 0, "too_close_to_tell": 1}, "mean_difference": -6.7, "mean_absolute_difference_as_percent_of_the_mean_size": 8.7, "mean_absolute_difference_in_changes_between_members_as_percent_of_their_mean_size": 12.5}, "ωB97M(2) against ωB97M-V": {"on_each_member's_sign": {"agree": 4, "disagree": 0}, "on_each_pair's_order": {"agree": 5, "disagree": 0, "too_close_to_tell": 1}, "mean_difference": 0.55, "mean_absolute_difference_as_percent_of_the_mean_size": 1.9, "mean_absolute_difference_in_changes_between_members_as_percent_of_their_mean_size": 7.9}, "CCSD(T) against ωB97M-V": {"on_each_member's_sign": {"agree": 3, "disagree": 0}, "on_each_pair's_order": {"agree": 3, "disagree": 0}, "mean_difference": 1.1, "mean_absolute_difference_as_percent_of_the_mean_size": 1.5, "mean_absolute_difference_in_changes_between_members_as_percent_of_their_mean_size": 5.8}}}, {"quantity": "the length of the bond that breaks, in Å", "methods_and_checks": ["Relaxed in PBE0-D3(BJ), in the DFT code. On 33 measured gas-phase bond lengths, PBE0-D3(BJ) is off by a mean of 0.009 Å (0.5%), and passes the marks that were set beforehand."], "members": [{"member": "HfF4(thf) (Z = F)", "PBE0-D3(BJ)": 2.298}, {"member": "HfCl4(thf) (Z = Cl)", "PBE0-D3(BJ)": 2.288}, {"member": "Hf(NMe2)4(thf) (Z = NMe2, dimethylamido)", "PBE0-D3(BJ)": 2.464}, {"member": "Hf(OMe)4(thf) (Z = OMe, methoxo)", "PBE0-D3(BJ)": 2.396}]}]}